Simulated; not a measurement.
{"layers_of": "O", "formula": "O", "series": "Only the coverage changes.", "face": "Cu(111)", "about": "Part of a network of reactions for the thermal atomic layer deposition of Cu on itself. The slab was cut from the crystal at rev-vdW-DF2's lattice (a = 3.608 Å), and is 6.2 Å thick, with its lowest 50% of atoms held. In rev-vdW-DF2's tests of this slab with Cl, CO and an adatom, a finer k-mesh than the energies' moved an energy of adsorption by up to 0.02 eV (1.4%), a wider cell (where the site was the same) by 0.03 eV (2.2%), and more held layers by 0.04 eV (3.0%), where the percentages are of those energies' mean size.", "method": "Plane-wave PAW DFT in our DFT code. rev-vdW-DF2 made the structures and vibrations, from starts that learned potentials proposed, and r²SCAN+rVV10, optB88-vdW and RPBE are single points on those structures. optB88-vdW is close kin to rev-vdW-DF2, so their agreement shows little. RPBE has no dispersion, so it binds large fragments too weakly, to the slab and to each other. A star marks what is adsorbed. Energies are electronic, with no zero-point energy unless they say so. PET-MAD ran with D3 dispersion. The slab is Cu64, with its lowest 32 atoms held, in a cell of 0.90 nm² by 20 Å, with a dipole correction. Its k-mesh is 2×2 shifted for structures and 4×4 shifted for energies, which are extrapolated from a Gaussian smearing of 0.2 eV. Each energy had a search for lower electronic states. rev-vdW-DF2's also tested for a magnet, and the other methods have spin only where it found one. Each layer is the lowest that was found with every copy whole and touching the slab, and with no atom of the slab over about 1.8 Å from its site. It has to repeat with the cell, so an order that doesn't fit is missed. Copies may not come within bonding distance, of about 1.25 single bonds, except by metal, Si or B atoms, or as bare P. Nothing here tests a layer against breaking up, or against a compound of the film.", "known_errors": ["Against 9 binding energies of H, O and small molecules on Ru, Rh and Ir, derived from measurements, the mean absolute error was 0.33 eV (29% of the mean size) in rev-vdW-DF2, 0.49 (43%) in r²SCAN+rVV10, 0.33 (29%) in optB88-vdW and 0.29 (25%) in RPBE. In rev-vdW-DF2, all of them were too strong. RPBE's error is mostly that of NH₃ and two alkanes, which it binds too weakly or not at all. In rev-vdW-DF2, 7 differences between them of over 0.2 eV (0.61 on average) were 25% off, and 100% had the right sign. So rev-vdW-DF2 missed our pass mark (0.2 eV and 25%, with differences under 50% off and 85% right in sign). Trends between faces are barely tested. No measured case had a halogen, a precursor or a large ligand, or was on Mo or a compound.", "Against the 7 densest layers seen in vacuum on Ru and Rh, the mean absolute error was 0.10 of a layer (17% of the mean size) in rev-vdW-DF2, 0.14 (23%) in r²SCAN+rVV10, 0.10 (17%) in optB88-vdW and 0.08 (14%) in RPBE. Ours end where one more molecule binds by under 30 kT, partly at assumed temperatures, and Cl's and Br's were 56% and 31% too dense in rev-vdW-DF2, though slow sticking may limit the measured ones. Against 2 measured falls of binding with coverage on Ru, the mean absolute error was 0.18 eV (41% of the mean size) in rev-vdW-DF2, 0.15 (34%) in r²SCAN+rVV10, 0.18 (40%) in optB88-vdW and 0.07 (16%) in RPBE. So rev-vdW-DF2 met our pass mark (20% in the layers, and 0.2 eV and 50% in the falls). No measured case was of a large ligand, or on Mo or a compound.", "For 42 random fragments and faces, a search twice as long from another seed differed by 0.010 eV a copy on average over 216 counts (4% of their mean change with coverage), and 0.24 at worst, where no atom of the slab had moved by over 0.8 Å. Where one had, it was 0.037 eV a copy on average over 69 counts (11% of their mean change with coverage), and 0.23 at worst.", "In 54 random cases with no spin in the narrower cells, VASP's r²SCAN+rVV10 gave the changes in a copy's mean energy with coverage within 0.011 eV of this program's on average (2.4% of their mean size), and 0.05 eV at worst."], "search": "At each count the learned potential PET-MAD began 64 to 112 relaxations, of ordered and random arrangements and of changes to the lowest. Another learned potential also ranked the lowest, with short anneals. DFT relaxed up to 4 of each count, and a lower one may exist.", "reaction": "½ O2(g) → O*", "how_to_read": "A further copy's energy is the mean for those added since the row before. Structures have z from the clean slab's highest atom. Only the last listed copy vibrates, with everything else still, and it needn't be a typical one.", "clean_face_in_rev-vdW-DF2": {"sides_Å": [[10.2, 0.0], [-5.1, 8.84]], "repeats_of_its_smallest_cell": 16, "work_function_eV": 5.02, "highest_atoms_Å": "Cu -0.03 1.49 -2.06; Cu -1.30 3.70 -2.06; Cu -2.58 5.91 -2.06; Cu -3.85 8.12 -2.06; Cu 2.52 1.49 -2.06; Cu 1.25 3.70 -2.06; Cu -0.03 5.91 -2.06; Cu -1.30 8.12 -2.06; Cu 5.08 1.49 -2.06; Cu 3.80 3.70 -2.06; Cu 2.52 5.91 -2.06; Cu 1.25 8.12 -2.06; Cu 7.63 1.49 -2.06; Cu 6.35 3.70 -2.06; Cu 5.07 5.91 -2.06; Cu 3.80 8.12 -2.06; Cu 1.24 0.75 0.00; Cu -0.03 2.96 0.00; Cu -1.31 5.17 0.00; Cu -2.58 7.38 0.00; Cu 3.80 0.75 0.00; Cu 2.52 2.96 0.00; Cu 1.24 5.17 0.00; Cu -0.03 7.38 0.00; Cu 6.35 0.75 0.00; Cu 5.07 2.96 0.00; Cu 3.80 5.17 0.00; Cu 2.52 7.38 0.00; Cu 8.90 0.75 0.00; Cu 7.62 2.96 0.00; Cu 6.35 5.17 0.00; Cu 5.07 7.38 0.00"}, "layers": [{"copies": 1, "per_nm²": 1.1, "each_further_copy_eV": {"rev-vdW-DF2": -1.75, "r²SCAN+rVV10": -1.99, "optB88-vdW": -1.78, "RPBE": -1.27, "range": "0.72 eV, 42% of their mean size (0.24 eV without RPBE)", "signs": "agree"}, "in_rev-vdW-DF2": {"copies_by_their_bonds": {"O to 3 Cu": 1}, "bonds_to_the_slab_Å": {"O–Cu": "1.89"}, "mean_bader_charge_e": -0.94, "work_function_eV": 5.24, "largest_move_of_a_slab_atom_Å": 0.13, "the_last_copy's_wavenumbers_cm-1": "371 379 438", "structure_Å": "O 1.25 2.22 1.15"}}, {"copies": 4, "per_nm²": 4.4, "each_further_copy_eV": {"rev-vdW-DF2": -1.76, "r²SCAN+rVV10": -1.98, "optB88-vdW": -1.8, "RPBE": -1.32, "range": "0.66 eV, 38% of their mean size (0.22 eV without RPBE)", "signs": "agree"}, "mean_of_all_copies_eV": {"rev-vdW-DF2": -1.76, "r²SCAN+rVV10": -1.98, "optB88-vdW": -1.79, "RPBE": -1.3}, "in_rev-vdW-DF2": {"copies_by_their_bonds": {"O to 3 Cu": 4}, "bonds_to_the_slab_Å": {"O–Cu": "1.87 to 1.88"}, "to_the_nearest_other_copy_Å": "5.10", "mean_bader_charge_e": -0.92, "work_function_eV": 5.94, "largest_move_of_a_slab_atom_Å": 0.1, "the_last_copy's_wavenumbers_cm-1": "379 388 460", "structure_Å": "O -1.29 6.64 1.17; O 1.26 2.22 1.17; O 6.36 2.22 1.17; O 3.81 6.63 1.17"}}, {"copies": 5, "per_nm²": 5.5, "mean_of_all_copies_eV": {"rev-vdW-DF2": -1.68, "r²SCAN+rVV10": -1.88, "optB88-vdW": -1.73, "RPBE": -1.24}, "in_rev-vdW-DF2": {"copies_by_their_bonds": {"O to 3 Cu": 5}, "bonds_to_the_slab_Å": {"O–Cu": "1.80 to 1.89"}, "to_the_nearest_other_copy_Å": "3.58 to 3.88", "mean_bader_charge_e": -0.93, "work_function_eV": 6.2, "largest_move_of_a_slab_atom_Å": 1.11, "the_last_copy's_wavenumbers_cm-1": "391 434 509", "structure_Å": "O -1.57 8.28 1.29; O 6.37 2.23 1.13; O 5.07 5.89 1.16; O 1.26 2.21 1.13; O 1.53 6.46 1.28"}}, {"copies": 6, "per_nm²": 6.7, "mean_of_all_copies_eV": {"rev-vdW-DF2": -1.62, "r²SCAN+rVV10": -1.77, "optB88-vdW": -1.71, "RPBE": -1.22}, "in_rev-vdW-DF2": {"copies_by_their_bonds": {"O to 3 Cu": 6}, "bonds_to_the_slab_Å": {"O–Cu": "1.80 to 1.90"}, "to_the_nearest_other_copy_Å": "3.41 to 3.60", "mean_bader_charge_e": -0.96, "work_function_eV": 6.0, "largest_move_of_a_slab_atom_Å": 1.14, "the_last_copy's_wavenumbers_cm-1": "397 434 518", "structure_Å": "O 9.70 -0.28 1.28; O 2.54 4.99 1.28; O -0.90 3.47 1.44; O 2.68 1.40 1.34; O -1.30 7.02 1.26; O 6.03 2.04 1.26"}}, {"copies": 8, "per_nm²": 8.9, "mean_of_all_copies_eV": {"rev-vdW-DF2": -1.48, "r²SCAN+rVV10": -1.64, "optB88-vdW": -1.59, "RPBE": -1.03}, "in_rev-vdW-DF2": {"copies_by_their_bonds": {"O to 3 Cu": 6, "O to 4 Cu": 2}, "bonds_to_the_slab_Å": {"O–Cu": "1.80 to 2.08"}, "to_the_nearest_other_copy_Å": "3.16 to 3.62", "copies_under_a_slab_atom": 2, "mean_bader_charge_e": -0.98, "work_function_eV": 5.79, "largest_move_of_a_slab_atom_Å": 1.48, "the_last_copy_is_bonded": "O to 3 Cu", "the_last_copy's_wavenumbers_cm-1": "388 456 536", "structure_Å": "O 10.17 0.36 1.28; O -0.72 3.36 0.02; O -1.58 6.60 1.43; O 6.25 2.48 1.43; O 1.84 7.78 1.66; O 5.18 5.85 -0.07; O 2.22 4.27 1.29; O 3.52 0.91 1.63"}}, {"copies": 9, "per_nm²": 10.0, "mean_of_all_copies_eV": {"rev-vdW-DF2": -1.34, "r²SCAN+rVV10": -1.49, "optB88-vdW": -1.44, "RPBE": -0.88}, "in_rev-vdW-DF2": {"copies_by_their_bonds": {"O to 3 Cu": 7, "O to 4 Cu": 2}, "bonds_to_the_slab_Å": {"O–Cu": "1.77 to 2.01"}, "to_the_nearest_other_copy_Å": "2.58 to 3.58", "copies_under_a_slab_atom": 2, "mean_bader_charge_e": -0.96, "work_function_eV": 5.99, "largest_move_of_a_slab_atom_Å": 1.58, "the_last_copy_is_bonded": "O to 3 Cu", "the_last_copy's_wavenumbers_cm-1": "324 485 585", "structure_Å": "O 2.58 4.57 1.30; O 6.10 2.03 1.32; O -1.26 6.96 1.32; O 3.08 1.17 -0.11; O 1.42 2.12 1.63; O -1.24 3.66 -0.21; O 6.06 5.34 1.78; O 2.30 7.51 1.43; O 10.08 -0.10 1.30"}}, {"copies": 10, "per_nm²": 11.1, "mean_of_all_copies_eV": {"rev-vdW-DF2": -1.13, "r²SCAN+rVV10": -1.29, "optB88-vdW": -1.2, "RPBE": -0.7}, "in_rev-vdW-DF2": {"copies_by_their_bonds": {"O to 3 Cu": 9, "O to 4 Cu": 1}, "bonds_to_the_slab_Å": {"O–Cu": "1.79 to 2.02"}, "to_the_nearest_other_copy_Å": "2.80 to 3.15", "copies_under_a_slab_atom": 1, "mean_bader_charge_e": -0.89, "work_function_eV": 6.61, "largest_move_of_a_slab_atom_Å": 1.7, "the_last_copy_is_bonded": "O to 3 Cu", "the_last_copy's_wavenumbers_cm-1": "398 406 470", "structure_Å": "O -1.18 3.73 1.23; O 3.70 3.73 1.24; O 3.07 0.43 1.65; O 9.68 0.44 1.65; O 6.36 6.13 1.67; O 3.60 6.56 1.38; O 1.26 1.71 -0.62; O -1.06 6.56 1.38; O 1.26 8.10 1.17; O 6.36 2.27 1.26"}}, {"copies": 11, "per_nm²": 12.2, "mean_of_all_copies_eV": {"rev-vdW-DF2": -1.05, "r²SCAN+rVV10": -1.21, "optB88-vdW": -1.11, "RPBE": -0.6}, "in_rev-vdW-DF2": {"copies_by_their_bonds": {"O to 3 Cu": 10, "O to 5 Cu": 1}, "bonds_to_the_slab_Å": {"O–Cu": "1.82 to 2.18"}, "to_the_nearest_other_copy_Å": "2.68 to 2.90", "copies_under_a_slab_atom": 1, "mean_bader_charge_e": -0.87, "work_function_eV": 6.77, "largest_move_of_a_slab_atom_Å": 1.69, "the_last_copy_is_bonded": "O to 3 Cu", "the_last_copy's_wavenumbers_cm-1": "383 438 499", "structure_Å": "O 1.27 8.08 1.15; O 3.06 0.45 1.67; O 9.68 0.45 1.66; O 6.37 6.13 1.63; O 3.59 6.57 1.38; O 1.26 2.05 -0.64; O 1.26 3.93 1.27; O -1.06 6.57 1.38; O 6.36 2.21 1.19; O 4.00 3.75 1.30; O -1.48 3.76 1.29"}}, {"copies": 12, "per_nm²": 13.3, "mean_of_all_copies_eV": {"rev-vdW-DF2": -0.55, "r²SCAN+rVV10": -0.75, "optB88-vdW": -0.59, "RPBE": -0.08}, "in_rev-vdW-DF2": {"copies_by_their_bonds": {"O to 3 Cu": 12}, "bonds_to_the_slab_Å": {"O–Cu": "1.81 to 1.91"}, "to_the_nearest_other_copy_Å": "2.32 to 2.75", "mean_bader_charge_e": -0.75, "work_function_eV": 7.44, "moment_of_the_cell_μB": 4.64, "largest_move_of_a_slab_atom_Å": 1.64, "the_last_copy's_wavenumbers_cm-1": "358 393 448", "structure_Å": "O 0.26 4.27 1.44; O -0.12 1.55 1.19; O -3.83 7.97 1.19; O 5.11 1.47 1.22; O 3.81 3.70 1.23; O 2.42 5.96 1.19; O 2.52 1.48 1.23; O 1.26 7.96 1.19; O -1.29 6.98 1.43; O 7.76 1.55 1.19; O -2.85 4.26 1.43; O 5.22 5.96 1.19"}}], "denser_layers": "The search stopped once further copies bound over 3.5 eV more weakly than a lone one on PET-MAD. ", "unevenness": "In rev-vdW-DF2 these counts lie above patches of a thinner and a denser layer: 10 (0.46 eV a cell). Either the copies gather into islands, or the denser layer rebuilds the face, or the cell or the search missed a lower arrangement.", "lower_structures": ["In rev-vdW-DF2, with 8 in the cell, a start in which one of the slab's atoms left its site ended 0.50 eV a cell lower, so that layer is at best metastable.", "In rev-vdW-DF2, with 9 in the cell, a start in which one of the slab's atoms left its site ended 0.35 eV a cell lower, so that layer is at best metastable.", "In rev-vdW-DF2, with 10 in the cell, a start in which one of the slab's atoms left its site ended 1.41 eV a cell lower, so that layer is at best metastable.", "In rev-vdW-DF2, with 12 in the cell, a start in which one of the slab's atoms left its site ended 6.74 eV a cell lower, so that layer is at best metastable."], "whether_the_methods_agree_on_further_copies": {"margin_eV": 0.05, "on_each_member's_sign": {"agree": 2, "disagree": 0}, "on_each_pair's_order": {"agree": 0, "disagree": 0, "too_close_to_tell": 1}}, "doubts": ["Some of these results are doubtful; see the notes after them."], "notes_on_the_results": {"doubts": ["The layer of 12 has a moment in r²SCAN+rVV10 that differs from rev-vdW-DF2's by over 2 μB, so that energy may include the slab's own magnetism.", "With 5, 6, 8, 9, 10, 11, 12 in the cell, atoms of the slab move by up to 1.7 Å, which the listed structures don't show. So those energies include a lifting of atoms or a rebuilding of the face, which wasn't searched for itself. They can lie several eV a cell above the lowest, so no further copy's energy is listed between such a row and the next."]}, "run_times": ["a search for a fragment's layers with the learned potential PET-MAD (76 atoms): 2,646 s on 16 vCPUs (Intel Xeon).", "anneals by molecular dynamics, and relaxations with a learned potential, and not DFT, 9 runs (65 to 76 atoms): 112 to 150 s each on one shared H100.", "relaxations with a learned potential, and not DFT, 9 runs (65 to 76 atoms): 1 to 7 s each on one shared H100.", "rev-vdW-DF2 relaxation of a slab in our DFT code, 35 runs (64 to 76 atoms): 25 to 418 s each on 16 vCPUs (AMD EPYC, Intel Xeon).", "rev-vdW-DF2 single point on a slab in our DFT code, with a search for lower electronic states, 11 runs (64 to 76 atoms): 17 to 778 s each on 16 vCPUs (AMD EPYC, Intel Xeon).", "r²SCAN+rVV10 single point on a slab in our DFT code, with a search for lower electronic states, 9 runs (64 to 75 atoms): 142 to 408 s each on 16 vCPUs (AMD EPYC, Intel Xeon).", "optB88-vdW single point on a slab in our DFT code, with a search for lower electronic states, 9 runs (64 to 75 atoms): 35 to 68 s each on 16 vCPUs (AMD EPYC, Intel Xeon).", "RPBE single point on a slab in our DFT code, with a search for lower electronic states, 9 runs (64 to 75 atoms): 31 to 153 s each on 16 vCPUs (AMD EPYC, Intel Xeon).", "rev-vdW-DF2 force constants of an adsorbate by finite differences in our DFT code, 9 runs (65 to 76 atoms): 69 to 300 s each on 16 vCPUs (AMD EPYC, Intel Xeon).", "r²SCAN+rVV10 single point on a slab in our DFT code, with a search for lower electronic states (76 atoms): 255 s on 32 vCPUs (AMD EPYC).", "optB88-vdW single point on a slab in our DFT code, with a search for lower electronic states (76 atoms): 197 s on 32 vCPUs (AMD EPYC).", "RPBE single point on a slab in our DFT code, with a search for lower electronic states (76 atoms): 283 s on 32 vCPUs (Intel Xeon)."]}